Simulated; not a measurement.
{"formula": "SrSn2Cl6·5H2O", "space_group": "C2/c", "property": "band gap", "method": {"name": "HSE06, without phonons or spin–orbit coupling, but for the values that name the coupling", "program": "dft"}, "notes": ["HSE06's band edges were sought on its k-mesh, at points where the ground state's bands lie at or near their edges, and where its own levels pointed to a narrower gap. So a place that symmetry doesn't fix is usually taken from those bands, and is only rough.", "The change that spin–orbit coupling makes to the gap is from HSE06 made self-consistent with it.", "If this is a halide perovskite, its gap with the coupling is far too narrow: in our tests by 0.5 eV with germanium, and in static cubic cells by 1.1 to 2.1 with tin and 1.5 with lead.", "Coordinates of k are in the reciprocal axes of the conventional cell."], "structure": {"cell": {"a": 14.737, "b": 11.898, "c": 8.95, "beta": 115.77}, "sites": [["Sr", "4e", 0, 0.0076, 0.25], ["Sn", "8f", 0.1331, 0.3954, 0.9806], ["O", "4e", 0, 0.218, 0.25], ["O", "8f", 0.0757, 0.0911, 0.5627], ["O", "8f", 0.1822, 0.0737, 0.3152], ["H", "8f", 0.0573, 0.2673, 0.2741], ["H", "8f", 0.0567, 0.1702, 0.5439], ["H", "8f", 0.1489, 0.0936, 0.6241], ["H", "8f", 0.1861, 0.117, 0.2259], ["H", "8f", 0.2226, 0.1152, 0.4157], ["Cl", "8f", 0.0576, 0.3668, 0.5935], ["Cl", "8f", 0.1416, 0.1739, 0.9634], ["Cl", "8f", 0.1909, 0.3592, 0.3004]], "relaxed_in": "r²SCAN+rVV10", "starting_structure": "a calculated one from the Materials Project"}, "values": {"band_gap_eV": 4.83, "gap_type": "indirect", "valence_top_at": "zone-boundary point k = (1, 0, 0)", "conduction_bottom_at": "zone-boundary point k = (0.5, 0.5, 0)", "least_direct_gap_eV": 4.89, "least_direct_gap_at": "near k = (0.57, 0.43, −0.07)", "band_gap_with_spin_orbit_eV": 4.74, "least_direct_gap_with_spin_orbit_eV": 4.81}, "ground_state": {"method": "r²SCAN+rVV10", "program": "dft", "energy_above_hull_meV_per_atom": 2, "band_gap_eV": 4.23, "band_gap_with_spin_orbit_eV": 4.14, "magnetic_order": "none"}, "notes_on_the_results": {"on_the_method": {"known_error": "In our tests on crystals other than halides to which it gave 4 to 6 eV, HSE06 missed 14 measured band gaps by 0.4 eV on average, nearly always too narrow, and 28 edges of absorption by as much, either way."}}, "run_times": {"this_property": ["HSE06 single point with band energies (48 atoms, 12 k-points, bands at 5 k-points): 57 s on 32 vCPUs (AMD EPYC).", "HSE06 single point with band energies (48 atoms, 9 k-points, bands at 4 k-points): 44 s on 16 vCPUs (AMD EPYC).", "HSE06+SOC single point with band energies (48 atoms, 9 k-points, bands at 4 k-points): 13 min on 8 vCPUs (AMD EPYC).", "Together these used 2.4 vCPU-hours."]}}